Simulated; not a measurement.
{"formula": "LaScPt2Si2", "space_group": "P-3m1", "property": "surface energy and work function", "of": {"face": "(0 0 0 1)", "termination": "half a plane of La, with PtSi at 2.20 Å beneath it as cut"}, "method": {"name": "r²SCAN on a slab", "program": "dft", "known_error": "In our r²SCAN tests, work functions were 0.2 eV too low on average and up to 0.7 (37 faces of 16 crystals), and five elements' mean surface energies within 21% of measurement; compounds' are untested."}, "notes": ["The surface stress is rough: in our test on one face of a metal, it went from 0.8 to 1.9 N/m with the mesh and the thickness.", "The cut leaves half of one plane on each side, and a face that ends in a whole plane can have very different values.", "The cut breaks 18.8 La–Pt (3.33 Å), 18.8 La–Si (3.29 Å) and 6.3 La–Sc (3.61 Å) bonds per nm², for the two new faces together.", "The slab is bare and stoichiometric. A learned potential (PET-OMat) chose its cut and starting positions, from which r²SCAN relaxed it. A reconstruction may have been missed, and no other thickness was tried.", "The values leave out spin–orbit coupling."], "caution": "Some of these results are doubtful; see the notes after them.", "values": {"surface_energy_J_per_m2": 1.5, "work_function_eV": 1.67, "tensile_surface_stress_averaged_over_directions_N_per_m": 0.8, "outer_atoms_move_out_from_slab_middle_A": {"La": -0.34}}, "structure": {"cell": {"a": 4.298, "c": 7.219}, "sites": [["La", "1a", 0, 0, 0], ["Sc", "1b", 0, 0, 0.5], ["Pt", "2d", "1/3", "2/3", 0.3085], ["Si", "2d", "1/3", "2/3", 0.6999]], "relaxed_in": "r²SCAN", "starting_structure": "a calculated one from the Alexandria database", "slab": {"atoms": 24, "thickness_A": 14.4, "surface_cell": {"a": 4.3, "b": 7.44, "gamma": 90.0}}}, "ground_state": {"method": "r²SCAN", "program": "dft", "energy_above_hull_meV_per_atom": 9, "magnetic_order": "none"}, "notes_on_the_results": {"notes": ["Those differ slightly, which adds to the error of any difference between the runs, and can by itself fail a check.", "Another cut of this face gives 1.52 J/m², as the mean of its two sides."]}, "run_times": {"this_property": ["The learned potential PET-OMat, first guess at the structure, which DFT may not use (6 atoms): 9 s on 4 vCPUs (AMD EPYC).", "The learned potential PET-OMat, screening and relaxations of candidate slabs, 3 runs (at most 112 atoms): from 30 s (1 face) to 3.5 min (12 faces) on 16 vCPUs, summing to 4.9 min.", "r²SCAN relaxation in a fixed cell, 6 runs (cell with vacuum): from 17 s (12 atoms, 81 k-points, 4 steps) to 2.6 min (48 atoms, 27 k-points, 8 steps) on 16 vCPUs (AMD EPYC), summing to 6.1 min.", "r²SCAN single point, 7 runs: from 25 s (12 atoms, 936 k-points) to 1.9 min (24 atoms, 104 k-points, cell with vacuum) on 16 vCPUs, summing to 6.9 min.", "r²SCAN single point, 4 runs: from 28 s (6 atoms, 1,521 k-points) to 2.0 min (6 atoms, 1,872 k-points) on 4 vCPUs (Intel Xeon), summing to 4.5 min.", "r²SCAN single point (24 atoms, 104 k-points, cell with vacuum): 45 s on 16 vCPUs (AMD EPYC).", "Together these used 5.3 vCPU-hours.", "These runs were for 6 cuts of its faces together."]}}